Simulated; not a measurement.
{"material": "amorphous SiO₂/largely crystalline HfO₂ with an oxide layer of Sc, at 10.9×10¹⁴ cations/cm²", "family": "thinner and thicker dipole layers between amorphous silica and largely crystalline hafnia", "design": {"dopant": "Sc", "codopant": null, "share": 50, "cations": 12}, "added_cations_1e14_per_cm2": {"Sc": 10.88}, "method": "Learned potentials made this structure. NEP89 quenched the two films, and PET-MAD relaxed them, and then, with every mass set to 25 u, melted the middle of the stack at 5000 K, held it at 3200 K for 4.5 ps, cooled it to 1400 K in 9 ps and then to 100 K, and relaxed it. r²SCAN at 500 eV (PAW, Γ point, dipole correction) then relaxed it for up to 12 steps, towards 0.12 eV/Å. Atoms tagged 0 stayed where the potentials put them, and those tagged 2 moved as one body. The undoped stacks' and crystalline oxides' values were calculated beforehand in the DFT code, with the same PAW files. A threshold shift is the vacuum step of a blank, which is the same stack with a layer of HfO₂, less this stack's. The blank's layer has as many cations as this one. What HSE06 adds to the blank is taken from a blank with eight. No cell was tested for whether bonds still join the silica to the hafnia.", "check_against_measurements": "At this dose the method failed its check. With La, Al and Y, mean shifts from the blank were 0.37 V off, where predicting no shift gives 0.29, though the three came out in the measured order. From the stack with no layer, which wasn't the check's zero, they were 0.20 V off. The measured values were interpolated or scaled from other doses, and the other elements and quantities are unchecked at this one. Measured with Sc alone, in other stacks: −0.05 V for a whole film of its oxide, with fixed charge taken out (Adachi et al., ECS Transactions 11(4), 157, 2007).", "limits": "There is no silicon channel, gate metal or fixed charge, and the layer was put at the interface by hand. The potentials have no explicit long-range electrostatics. PET-MAD's energies favour large dipoles more than r²SCAN's do, so it probably exaggerates differences between layers. The slab's free faces can set its gap. The melt's height is fixed by an assumed volume for each oxide, which the added thickness mostly repeats.", "note": "This is one small glass. Its step scatters from glass to glass by 0.6 to 1.2 V, depending on the layer, so only the mean of many is a prediction. A state's shares are as the DFT code divides it among the atoms, and another division would give other shares.", "zero_of_the_shifts": "The blank only adds HfO₂ to HfO₂, which should shift nothing, yet its vacuum step lies 0.41 ± 0.05 V from that of the stack with no layer, for an unknown cause. So the zero of these shifts is unsure by about that much, and those from the blank were mostly more negative than the measured ones. This layer's mean shift is negative from the blank and positive from the stack with no layer, so the calculation doesn't show which way it moves a threshold.", "threshold_shift_of_all_cells_V": {"mean": -0.152, "standard_error": 0.078, "cells": 127, "mean_from_the_stack_with_no_layer": 0.263}, "r2SCAN": {"vacuum_step_hafnia_less_silica_eV": -1.982, "slab_gap_eV": 3.873, "highest_filled_state_shares": {"O": 0.93, "Si": 0.02, "Hf": 0.0, "Sc": 0.04}, "lowest_empty_state_shares": {"O": 0.4, "Si": 0.0, "Hf": 0.59, "Sc": 0.01}, "threshold_shift_V": 0.898, "largest_force_left_eV_per_angstrom": 0.201, "dopants": {"Sc": {"effective_coordination_number": 4.91, "oxygen_bond_angstrom": 2.067, "share_of_its_oxygens_on_Si": 0.36, "share_of_its_oxygens_on_Hf": 0.47}}, "Si_O_Si_bridges": 43, "oxygens_on_one_Si": 11, "O_O_bonds": 0}, "structure_from_the_learned_potentials": {"cell_angstrom": [10.5, 10.5, 30.0], "elements": "O O O Si O O Si O O Si Si Si O O Si Si O Si O Si O Si Si Si O O Si O Si O O O Si Si O O Si O O Si O O Si O O O O O O O O O O Si O Si Si O O Si O O O O O O O O Si O O O O O O O Hf Hf Hf Hf Hf Hf O Hf O Hf O O O O Hf O Hf O O O Hf O O Hf O O O O O O Hf Hf O O O O Hf Hf O O O O O O O O O O Hf O O O O O Hf Hf Hf Hf O Hf O Hf O O O O O Hf Sc O Sc O O O Sc O O O O O Sc Sc O O Sc Sc O Sc Sc O Sc O O Sc O Sc O O", "tags": "100100001000001110111101111100100010100001000010111100110001100001110101211222212111111212221122221122111111212121212111212221212211222212121221111111111111111111111111111111", "positions_angstrom": [[0.497, 0.459, 12.901], [1.394, 6.51, 7.588], [8.62, 4.161, 5.331], [0.725, 3.987, 12.449], [8.257, 10.079, 8.87], [5.277, 7.773, 5.803], [3.845, 8.242, 6.37], [9.301, 0.424, 6.769], [5.011, 8.459, 10.194], [4.896, 7.31, 9.081], [1.675, 0.043, 8.956], [8.517, 4.153, 8.459], [9.757, 8.275, 7.502], [2.667, 0.768, 7.919], [8.137, 10.296, 10.496], [6.509, 3.276, 11.406], [5.292, 2.433, 12.225], [6.628, 7.547, 6.656], [4.362, 6.024, 9.898], [1.5, 1.078, 11.858], [4.004, 1.982, 9.994], [8.273, 7.983, 12.43], [4.367, 3.67, 6.374], [5.653, 9.083, 11.54], [8.807, 9.069, 11.337], [0.406, 5.102, 11.326], [9.694, 5.93, 10.647], [1.852, 4.414, 13.517], [2.022, 5.938, 6.206], [6.277, 7.185, 8.223], [8.877, 6.579, 11.876], [3.202, 4.806, 6.239], [3.911, 0.792, 6.909], [8.727, 9.536, 7.42], [6.432, 2.785, 9.839], [3.847, 7.892, 7.974], [10.285, 0.654, 15.665], [3.892, 2.138, 5.951], [4.679, 3.568, 7.963], [0.535, 7.675, 8.309], [0.061, 2.708, 6.5], [7.592, 2.967, 12.53], [7.195, 4.681, 6.001], [7.486, 8.92, 6.589], [1.434, 8.998, 8.552], [0.747, 5.16, 5.489], [8.615, 8.251, 13.975], [3.81, 9.864, 6.128], [10.4, 7.009, 9.657], [8.819, 1.135, 10.988], [8.355, 1.734, 19.385], [0.829, 2.586, 11.558], [7.202, 4.192, 7.539], [10.064, 4.243, 6.15], [6.632, 7.97, 12.257], [4.438, 5.392, 11.405], [5.148, 2.332, 8.891], [7.341, 6.294, 5.94], [0.371, 0.977, 8.755], [3.832, 2.506, 11.507], [1.906, 0.182, 10.552], [2.702, 7.331, 5.616], [9.688, 4.899, 7.602], [8.979, 2.593, 8.575], [5.714, 4.137, 5.523], [3.994, 6.332, 12.661], [3.458, 4.082, 11.395], [8.598, 4.936, 9.882], [9.943, 1.676, 7.624], [5.972, 4.817, 11.542], [5.21, 1.019, 7.905], [4.515, 9.374, 12.643], [10.004, 0.858, 24.669], [0.794, 9.895, 15.737], [2.992, 1.857, 20.361], [1.255, 3.251, 22.653], [3.008, 4.669, 23.134], [1.255, 2.006, 24.241], [8.261, 7.251, 24.244], [1.324, 8.388, 20.36], [6.507, 4.67, 23.134], [8.169, 3.461, 20.48], [9.359, 0.503, 17.079], [8.334, 8.262, 20.587], [5.131, 9.632, 18.982], [5.375, 8.424, 17.149], [2.42, 7.262, 15.178], [8.266, 8.5, 22.662], [1.687, 7.146, 18.534], [1.257, 5.779, 22.854], [10.008, 9.915, 23.147], [1.258, 8.5, 22.661], [1.349, 3.178, 20.536], [10.115, 9.771, 20.938], [10.011, 8.547, 24.624], [3.006, 8.549, 24.617], [8.256, 2.004, 24.239], [3.005, 3.301, 24.609], [5.138, 1.665, 18.801], [4.813, 8.247, 20.521], [10.006, 3.3, 24.614], [4.756, 0.53, 22.85], [3.089, 9.629, 20.749], [4.478, 4.302, 19.014], [8.38, 4.937, 19.093], [1.248, 9.804, 18.796], [3.266, 0.316, 18.773], [3.047, 5.74, 19.327], [4.758, 5.783, 22.846], [1.389, 4.546, 19.021], [6.504, 3.3, 24.605], [2.868, 1.758, 17.519], [3.004, 9.917, 23.143], [6.653, 0.538, 19.649], [3.011, 6.106, 24.662], [2.999, 7.113, 20.796], [8.258, 0.527, 22.855], [10.02, 7.262, 20.125], [10.119, 7.538, 16.967], [5.585, 1.736, 15.747], [3.006, 0.86, 24.665], [5.028, 4.457, 14.667], [1.254, 0.528, 22.856], [4.754, 3.257, 22.651], [6.506, 9.918, 23.143], [6.419, 4.468, 20.896], [6.508, 6.107, 24.662], [6.474, 9.648, 21.11], [8.262, 3.251, 22.653], [8.259, 5.78, 22.85], [9.923, 0.357, 19.029], [4.717, 2.992, 20.539], [4.755, 2.006, 24.235], [4.759, 7.253, 24.241], [10.007, 6.105, 24.667], [10.008, 4.666, 23.139], [3.378, 9.248, 17.205], [1.258, 7.252, 24.245], [3.005, 4.416, 21.039], [6.509, 8.549, 24.614], [0.513, 2.03, 19.112], [4.757, 8.505, 22.658], [6.504, 0.86, 24.663], [1.569, 8.325, 16.673], [9.365, 1.69, 12.752], [6.559, 10.326, 11.001], [10.211, 5.897, 18.341], [7.798, 2.923, 15.311], [10.028, 4.046, 21.058], [6.433, 1.943, 21.007], [6.109, 2.884, 14.196], [2.946, 1.568, 12.441], [8.216, 5.847, 15.273], [0.393, 2.15, 15.747], [2.952, 4.251, 16.522], [4.623, 7.014, 18.749], [6.417, 5.595, 18.879], [3.992, 7.93, 13.83], [10.432, 4.621, 16.836], [8.181, 9.633, 19.143], [7.491, 0.949, 16.011], [3.066, 5.191, 14.761], [6.895, 7.025, 17.344], [4.599, 3.025, 17.096], [1.348, 3.163, 17.207], [5.118, 7.384, 15.412], [8.446, 7.798, 15.868], [9.943, 3.633, 13.388], [8.99, 0.64, 14.624], [9.332, 4.143, 15.236], [6.658, 7.211, 20.359], [6.324, 5.637, 15.773], [6.146, 4.391, 17.243], [6.835, 9.576, 16.447]]}, "structure_after_r2SCAN": {"cell_angstrom": [10.5, 10.5, 30.0], "elements": "O O O Si O O Si O O Si Si Si O O Si Si O Si O Si O Si Si Si O O Si O Si O O O Si Si O O Si O O Si O O Si O O O O O O O O O O Si O Si Si O O Si O O O O O O O O Si O O O O O O O Hf Hf Hf Hf Hf Hf O Hf O Hf O O O O Hf O Hf O O O Hf O O Hf O O O O O O Hf Hf O O O O Hf Hf O O O O O O O O O O Hf O O O O O Hf Hf Hf Hf O Hf O Hf O O O O O Hf Sc O Sc O O O Sc O O O O O Sc Sc O O Sc Sc O Sc Sc O Sc O O Sc O Sc O O", "tags": "100100001000001110111101111100100010100001000010111100110001100001110101211222212111111212221122221122111111212121212111212221212211222212121221111111111111111111111111111111", "positions_angstrom": [[0.702, 0.475, 13.069], [1.394, 6.51, 7.588], [8.62, 4.161, 5.331], [0.876, 3.965, 12.291], [8.257, 10.079, 8.87], [5.277, 7.773, 5.803], [3.845, 8.242, 6.37], [9.301, 0.424, 6.769], [5.069, 8.43, 10.218], [4.896, 7.31, 9.081], [1.675, 0.043, 8.956], [8.517, 4.153, 8.459], [9.757, 8.275, 7.502], [2.667, 0.768, 7.919], [8.263, 10.232, 10.488], [6.563, 3.326, 11.261], [5.402, 2.425, 12.099], [6.628, 7.547, 6.656], [4.299, 6.018, 9.832], [1.612, 1.036, 11.89], [4.023, 1.918, 9.978], [8.437, 7.894, 12.326], [4.367, 3.67, 6.374], [5.806, 9.02, 11.532], [8.957, 8.948, 11.201], [0.601, 5.022, 11.101], [9.8, 5.854, 10.592], [1.981, 4.29, 13.399], [2.022, 5.938, 6.206], [6.277, 7.185, 8.223], [9.057, 6.467, 11.875], [3.202, 4.806, 6.239], [3.911, 0.792, 6.909], [8.727, 9.536, 7.42], [6.479, 2.766, 9.74], [3.847, 7.892, 7.974], [10.68, 0.394, 14.847], [3.892, 2.138, 5.951], [4.679, 3.568, 7.963], [0.535, 7.675, 8.309], [0.061, 2.708, 6.5], [7.703, 3.014, 12.298], [7.195, 4.681, 6.001], [7.486, 8.92, 6.589], [1.434, 8.998, 8.552], [0.747, 5.16, 5.489], [8.83, 8.225, 13.832], [3.81, 9.864, 6.128], [10.414, 6.996, 9.637], [9.021, 1.03, 10.978], [8.594, 1.501, 18.739], [0.927, 2.49, 11.518], [7.202, 4.192, 7.539], [10.064, 4.243, 6.15], [6.798, 7.868, 12.152], [4.453, 5.358, 11.303], [5.148, 2.332, 8.891], [7.341, 6.294, 5.94], [0.371, 0.977, 8.755], [3.908, 2.462, 11.478], [1.893, 0.119, 10.58], [2.702, 7.331, 5.616], [9.688, 4.899, 7.602], [8.979, 2.593, 8.575], [5.714, 4.137, 5.523], [4.037, 6.262, 12.578], [3.514, 4.023, 11.322], [8.628, 4.901, 9.893], [9.943, 1.676, 7.624], [6.004, 4.842, 11.382], [5.21, 1.019, 7.905], [4.706, 9.355, 12.656], [10.304, 0.584, 24.179], [1.114, 9.599, 15.194], [3.268, 1.597, 19.902], [1.555, 2.978, 22.163], [3.307, 4.395, 22.645], [1.555, 1.732, 23.751], [8.561, 6.977, 23.754], [1.598, 8.133, 19.923], [6.807, 4.396, 22.644], [8.458, 3.174, 19.971], [9.759, 0.139, 16.502], [8.618, 8.034, 20.108], [5.376, 9.406, 18.562], [5.584, 8.246, 16.773], [2.523, 7.027, 14.948], [8.566, 8.226, 22.172], [1.942, 6.901, 18.157], [1.556, 5.505, 22.364], [10.308, 9.641, 22.657], [1.558, 8.227, 22.171], [1.63, 2.903, 20.059], [10.392, 9.506, 20.457], [10.311, 8.273, 24.134], [3.306, 8.275, 24.127], [8.556, 1.73, 23.749], [3.304, 3.028, 24.12], [5.382, 1.424, 18.379], [5.065, 7.978, 20.059], [10.305, 3.026, 24.125], [5.056, 0.257, 22.36], [3.351, 9.366, 20.297], [4.82, 4.069, 18.585], [8.663, 4.706, 18.658], [1.518, 9.537, 18.302], [3.536, 0.127, 18.3], [3.315, 5.461, 18.835], [5.058, 5.509, 22.356], [1.63, 4.302, 18.618], [6.804, 3.026, 24.115], [3.146, 1.584, 17.065], [3.304, 9.643, 22.653], [6.933, 0.284, 19.147], [3.311, 5.832, 24.173], [3.29, 6.831, 20.343], [8.558, 0.253, 22.365], [10.294, 6.985, 19.756], [10.321, 7.363, 16.73], [5.907, 1.526, 15.522], [3.306, 0.587, 24.176], [5.172, 4.187, 14.488], [1.554, 0.255, 22.366], [5.054, 2.983, 22.161], [6.806, 9.644, 22.653], [6.726, 4.203, 20.426], [6.808, 5.833, 24.172], [6.795, 9.408, 20.624], [8.562, 2.978, 22.163], [8.559, 5.506, 22.361], [10.188, 0.1, 18.424], [5.014, 2.725, 20.071], [5.055, 1.733, 23.745], [5.059, 6.979, 23.751], [10.307, 5.831, 24.177], [10.308, 4.392, 22.649], [3.628, 9.08, 16.745], [1.558, 6.978, 23.755], [3.304, 4.137, 20.555], [6.809, 8.275, 24.125], [0.784, 1.771, 18.619], [5.057, 8.231, 22.169], [6.804, 0.586, 24.173], [1.732, 8.166, 16.382], [9.363, 1.836, 12.666], [6.709, 10.28, 11.045], [10.495, 5.663, 18.009], [8.135, 2.665, 14.88], [10.304, 3.746, 20.576], [6.779, 1.695, 20.505], [6.315, 2.662, 14.0], [3.067, 1.516, 12.442], [8.381, 5.771, 14.945], [0.66, 1.901, 15.286], [3.191, 4.203, 16.358], [4.866, 6.784, 18.292], [6.701, 5.359, 18.467], [3.973, 7.893, 13.702], [10.692, 4.418, 16.483], [8.47, 9.381, 18.639], [7.884, 0.738, 15.705], [3.275, 5.097, 14.563], [7.104, 6.856, 16.965], [4.865, 2.904, 16.707], [1.567, 2.913, 16.758], [5.212, 7.163, 15.087], [8.636, 7.719, 15.694], [10.02, 3.755, 13.131], [9.125, 0.419, 14.178], [9.46, 4.12, 14.992], [6.929, 6.977, 19.903], [6.504, 5.529, 15.386], [6.498, 4.201, 16.812], [7.078, 9.389, 16.122]]}, "run_times": ["melt and quench of 2 cells with the learned potential PET-MAD, 64 runs (174 atoms): 2,165 to 7,647 s each on 4 vCPUs (AMD EPYC, Intel Xeon).", "r²SCAN relaxation, 128 runs (174 atoms): 92 to 1,336 s each on 16 vCPUs (AMD EPYC, Intel Xeon).", "HSE06 single point, 4 runs (174 atoms): 486 to 856 s each on 16 vCPUs (AMD EPYC, Intel Xeon)."]}